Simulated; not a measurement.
{"formula": "PrCuSi", "space_group": "P6_3/mmc", "property": "band gap", "method": {"name": "HSE06, without phonons or spin–orbit coupling", "program": "our DFT code", "known_error": "In our tests HSE06 closed several narrow gaps, of up to 0.3 eV, and an optical one of 0.75 eV. A zero can also be false where the real crystal has a lower symmetry."}, "notes": ["The remaining notes are on the crystal's structure and ground state.", "Pr is calculated as trivalent, with its 4f electrons held in the core, so their moment and levels are left out. Its PAW file is pslibrary's, regenerated with an added f projector that was set by agreement with VASP."], "caution": "The crystal's structure or ground state is in some doubt; see the notes after the results.", "values": {"band_gap_eV": 0.0}, "structure": {"cell": {"a": 4.171, "c": 8.263}, "sites": [["Pr", "2a", 0, 0, 0], ["Cu", "2c", "1/3", "2/3", 0.25], ["Si", "2d", "1/3", "2/3", 0.75]], "relaxed_in": "r²SCAN", "starting_structure": "a measured one from the Crystallography Open Database"}, "ground_state": {"method": "r²SCAN", "program": "our DFT code", "energy_above_hull_meV_per_atom": 0, "band_gap_eV": 0.0, "magnetic_order_without_4f_moments": "none"}, "notes_on_the_results": {"notes": ["The remaining notes are on the crystal's structure and ground state.", "Learned potentials relaxed some other structures of this formula and put them higher, and DFT didn't calculate them, so one may still be lower."]}, "run_times": {"this_property": ["Our DFT code, HSE06 single point with band energies (6 atoms, 196 k-points, bands at 2 k-points): 37 s on 16 vCPUs (AMD EPYC)."]}}